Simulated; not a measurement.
{"formula": "RbKAu4As2", "space_group": "I-4", "property": "band gap", "method": {"name": "HSE06, without phonons or spin–orbit coupling, but for the values that name the coupling", "program": "dft", "known_error": "In our tests on 27 semiconductors to which it gave under 1 eV, HSE06 missed the measured gap by 0.2 eV on average."}, "notes": ["HSE06's band edges were sought on its k-mesh, at points where the ground state's bands lie at or near their edges, and where its own levels pointed to a narrower gap. So a place that symmetry doesn't fix is usually taken from those bands, and is only rough.", "The change that spin–orbit coupling makes to the gap is from HSE06 made self-consistent with it.", "In our tests on 16 gaps under 4 eV, HSE06 with the coupling was 0.2 eV narrower than measured on average, and it can be 1 eV narrower in an ionic crystal.", "Coordinates of k are in the reciprocal axes of the conventional cell."], "structure": {"cell": {"a": 5.667, "c": 15.786}, "sites": [["Rb", "2a", 0, 0, 0], ["K", "2c", 0, 0.5, 0.25], ["Au", "8g", 0.0311, 0.2492, 0.6255], ["As", "2b", 0, 0, 0.5], ["As", "2d", 0, 0.5, 0.75]], "relaxed_in": "r²SCAN+rVV10", "starting_structure": "a calculated one from the Open Quantum Materials Database"}, "values": {"band_gap_eV": 0.96, "gap_type": "indirect", "valence_top_at": "Γ", "conduction_bottom_at": "near k = (0.41, 0.08, 1)", "least_direct_gap_eV": 1.08, "least_direct_gap_at": "Γ", "band_gap_with_spin_orbit_eV": 0.78, "least_direct_gap_with_spin_orbit_eV": 0.95}, "ground_state": {"method": "r²SCAN+rVV10", "program": "dft", "energy_above_hull_meV_per_atom": 108, "band_gap_eV": 0.53, "band_gap_with_spin_orbit_eV": 0.37, "magnetic_order": "none"}, "run_times": {"this_property": ["HSE06 single point with band energies, 2 runs (8 atoms): 21 s (16 k-points, bands at 2 k-points) and 43 s (75 k-points, bands at 6 k-points) on 16 vCPUs (Intel Xeon).", "HSE06+SOC single point with band energies (8 atoms, 16 k-points, bands at 2 k-points): 3.3 min on 16 vCPUs (Intel Xeon).", "Together these used 69 vCPU-minutes."]}}